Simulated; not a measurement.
{"formula": "Ba3Al2As4", "space_group": "Pnma", "property": "lattice thermal conductivity", "of": {"temperature_K": 300}, "method": {"name": "the phonons' Boltzmann equation with three-phonon, four-phonon and isotope scattering, and wave-like tunnelling between branches, on forces from r²SCAN+rVV10", "program": "The DFT code, phono3py 4.13 and FourPhonon 1.3, with our own scripts for the force constants", "known_error": "In our test of r²SCAN near 300 K on 44 crystals that are bonded in three dimensions, it lay typically 13% above single crystals' measured values and 50% above polycrystals', and one in ten was off by a factor of 2."}, "notes": ["The crystal is taken as perfectly ordered, and any mixing of its elements on one kind of site, as in a solid solution, would usually lower the conductivity, and greatly if their masses differ widely.", "The conductivity is a mean over directions, for the perfect lattice as it is at 0 K, whether or not that survives to this temperature.", "The force constants were fitted to the forces in 40 randomly displaced supercells, with Born charges found by perturbation theory with r²SCAN.", "The strongest bonds set the cubic forces' share, which says little of a loosely held atom.", "The carriers' medians are weighted by the heat that each mode carries, and that of the free path needn't be the product of the other two. These medians follow whichever modes still carry the heat, so more scattering can raise them.", "Branches are counted from the lowest at each wavevector.", "The phonons' mesh has 175 wavevectors, and a listed mode's share of the heat is that of all its equivalent wavevectors together. The modes nearest Γ also stand for the longer waves that the mesh misses, so their shares, and those of the lowest frequencies, depend on the mesh.", "Tunnelling between branches is in the conductivity, and is left out of the shares of the heat and of the medians.", "An element's sites are numbered in the order in which the structure lists them.", "Wavevectors q are in the reciprocal axes of the conventional cell.", "The remaining notes are on the crystal's structure and ground state.", "The gap in r²SCAN+rVV10 is typically 20 to 30% too narrow, by our tests."], "values": {"conductivity_W_per_m_K": 1.2, "conductivity_by_axis_W_per_m_K": {"a": 1.1, "b": 1.3, "c": 1.2}, "isotopically_pure_conductivity_W_per_m_K": 1.2, "conductivity_in_100_nm_grains_W_per_m_K": 0.85, "conductivity_by_axis_within_one_100_nm_grain_W_per_m_K": {"a": 0.76, "b": 0.97, "c": 0.81}, "frequency_below_which_heat_is_carried_in_100_nm_grains_cm-1": {"50%": 35, "90%": 131}, "percent_of_heat_by_the_lowest_three_branches_in_100_nm_grains": 58, "lattice_thermal_diffusivity_mm2_per_s": 0.89, "isochoric_heat_capacity_MJ_per_m3_K": 1.35, "heat_carriers": {"median_free_path_nm": 38, "median_speed_km_per_s": 2.1, "median_lifetime_ps": 15, "percent_of_heat_capacity_that_carries_half_the_heat": 0.41}, "frequency_below_which_heat_is_carried_cm-1": {"50%": 30, "90%": 90}, "percent_of_heat_by_frequency_cm-1": {"0 to 20": 22, "20 to 40": 49, "40 to 60": 11, "60 to 80": 5, "80 to 100": 5, "100 to 120": 1, "120 to 140": 1, "140 to 160": 2, "over 160": 5}, "percent_of_heat_by_branch": {"1": 23, "2": 21, "3": 26, "4": 4, "5": 4, "6": 1, "7 to 108": 21}, "modes_that_carry_the_most_heat": [{"branch": 3, "at": "q = (0, 0, 1/5)", "equivalent_wavevectors": 2, "frequency_cm-1": 23, "speed_km_per_s": 4.1, "lifetime_ps": 46, "percent_of_heat": 5.8}, {"branch": 3, "at": "q = (1/7, 0, 0)", "equivalent_wavevectors": 2, "frequency_cm-1": 24, "speed_km_per_s": 3.7, "lifetime_ps": 43, "percent_of_heat": 5.2}, {"branch": 3, "at": "q = (0, 1/5, 0)", "equivalent_wavevectors": 2, "frequency_cm-1": 21, "speed_km_per_s": 3.5, "lifetime_ps": 42, "percent_of_heat": 3.8}, {"branch": 1, "at": "q = (0, 1/5, 1/5)", "equivalent_wavevectors": 4, "frequency_cm-1": 18, "speed_km_per_s": 2.1, "lifetime_ps": 54, "percent_of_heat": 3.3}, {"branch": 1, "at": "q = (1/7, 1/5, 0)", "equivalent_wavevectors": 4, "frequency_cm-1": 19, "speed_km_per_s": 2.1, "lifetime_ps": 52, "percent_of_heat": 3.2}, {"branch": 3, "at": "q = (1/7, 0, 1/5)", "equivalent_wavevectors": 4, "frequency_cm-1": 34, "speed_km_per_s": 3.8, "lifetime_ps": 16, "percent_of_heat": 3.1}, {"branch": 1, "at": "q = (1/7, 1/5, 1/5)", "equivalent_wavevectors": 8, "frequency_cm-1": 22, "speed_km_per_s": 2.0, "lifetime_ps": 30, "percent_of_heat": 2.9}, {"branch": 3, "at": "q = (0, 1/5, 1/5)", "equivalent_wavevectors": 4, "frequency_cm-1": 30, "speed_km_per_s": 3.4, "lifetime_ps": 19, "percent_of_heat": 2.9}], "heat_capacity_weighted_anharmonic_linewidth_percent_of_frequency": 1.8, "cubic_forces_at_classical_thermal_displacements_percent_of_harmonic": 20, "four_phonon_percent_of_heat_carrying_phonons_scattering": 5, "tunnelling_percent_of_conductivity": 12}, "structure": {"cell": {"a": 7.441, "b": 11.796, "c": 11.88}, "sites": [["Ba", "4c", 0.0934, 0.25, 0.2384], ["Ba", "8d", 0.0807, 0.076, 0.8622], ["Al", "8d", 0.0593, 0.1256, 0.5374], ["As", "4c", 0.3148, 0.25, 0.4721], ["As", "4c", 0.4075, 0.25, 0.8258], ["As", "8d", 0.158, 0.559, 0.6136]], "relaxed_in": "r²SCAN+rVV10", "starting_structure": "a calculated one from the Materials Project"}, "ground_state": {"method": "r²SCAN+rVV10", "program": "dft", "energy_above_hull_meV_per_atom": 0, "magnetic_order": "none"}, "notes_on_the_results": {"notes": ["The conductivity would be 5% higher without four-phonon scattering, and unchanged in the relaxation-time approximation.", "Our own correction for the longest sound waves, which phono3py's mesh samples poorly, gives 16% of the conductivity.", "The grains' walls are taken to scatter every phonon. The conductivity in grains includes 0.14 W/(m K) of tunnelling, which was calculated again with the walls' scattering added to the modes' widths. The values by axis within one grain include tunnelling.", "Tunnelling isn't calculated again for the mean values without four-phonon scattering and with one isotope of each element, but is held at 0.14 W/(m K).", "By the fitted force constants, the lowest optical mode at Γ is 42 cm⁻¹, moving the atoms mostly along b, with 87% of its kinetic energy on Ba (76% on Ba2 and 11% on Ba1) and 12% on As; and the lowest mode of the waves that double the cell, at q = (0, 0, 1/2), is 28 cm⁻¹, moving the atoms mostly along b, with 63% of its kinetic energy on Ba (49% on Ba2 and 14% on Ba1) and 31% on As (15% on As3). Under 40 cm⁻¹ the fit can be off by tens of cm⁻¹, and can hide a weak instability. A mode can be low because its atoms are heavy, so these shares needn't show which atom is held most loosely.", "A separate calculation of its harmonic spectrum, by frozen waves, found no imaginary mode at its own wavevectors.", "The remaining notes are on the crystal's structure and ground state.", "An estimate puts this formula's other structure higher. It rests on a stored DFT result in the DFT code's r²SCAN, shifted by a fit to the scale of the DFT code's r²SCAN+rVV10. Only the shift depends on a structure that a learned potential relaxed."]}, "run_times": {"this_property": ["Drawing of randomly displaced supercells: 2 s on 4 vCPUs (AMD EPYC).", "r²SCAN+rVV10 single point, 44 runs: from 20 s (144 atoms, 2 k-points) to 3.0 min (180 atoms, 2 k-points) on 16 vCPUs, summing to 50 min.", "r²SCAN DFPT permittivity and Born charges with their ground state (36 atoms, 24 k-points, further k-points of its own for the field's response): 2.1 min on 16 vCPUs (AMD EPYC).", "phono3py and FourPhonon, phonon Boltzmann transport with three-phonon scattering and randomly sampled four-phonon processes, after a fit of force constants to given forces (36 atoms, 175 three-phonon q-points): 4.5 min on 16 vCPUs (Intel Xeon).", "Together these used 15 vCPU-hours."]}}